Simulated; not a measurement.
{"formula": "RbAcCuO3", "space_group": "C2/m", "property": "a calculation that gave no result", "of": {"calculation": "magnetocrystalline anisotropy", "settings": {"functional": "r2SCAN", "self-consistent": false}}, "method": {"name": "magnetocrystalline anisotropy, for the crystal as relaxed in r²SCAN+U (U = 3 eV on Cu)", "program": "dft"}, "notes": ["The remaining notes are on the crystal's structure and ground state.", "In our tests on ten oxides and oxychlorides of divalent Cu, the gap in r²SCAN with a U missed measured ones by 0.4 eV on average, and was from 1.0 too narrow to 0.4 too wide.", "r²SCAN+U can choose the wrong magnetic order, or give one to a crystal that really has none."], "structure": {"cell": {"a": 13.683, "b": 4.054, "c": 7.779, "beta": 106.2}, "sites": [["Rb", "4i", 0.138, 0, 0.0634], ["Cu", "4i", 0.4917, 0, 0.7128], ["Ac", "4i", 0.1506, 0, 0.5863], ["O", "4i", 0.0082, 0, 0.3015], ["O", "4i", 0.3429, 0, 0.6302], ["O", "4i", 0.3614, 0, 0.223]], "relaxed_in": "r²SCAN+U (U = 3 eV on Cu)", "starting_structure": "a calculated one from the Alexandria database"}, "ground_state": {"method": "r²SCAN+U", "program": "dft", "energy_above_hull_meV_per_atom": 10, "magnetic_order": "antiferromagnetic"}, "notes_on_the_results": {"notes": ["The anisotropy is not settled, since second variation couldn't be solved, and self-consistent runs alone aren't made for an order of so low a symmetry. The finest k-mesh has 24 points, with a smearing of 0.05 eV."]}, "run_times": {"this_calculation": ["r²SCAN single point with force-theorem magnetic anisotropy, stopped by an error (24 atoms, 24 k-points, spin-polarised): 1.8 min on 16 vCPUs (Intel Xeon).", "r²SCAN single point (24 atoms, 24 k-points, spin-polarised): 48 s on 16 vCPUs (Intel Xeon).", "pymatgen, Ewald sums of magnetic dipoles: 1 s on 4 vCPUs (AMD EPYC).", "Together these used 42 vCPU-minutes."]}}